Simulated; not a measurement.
{"formula": "WMn4Ir", "space_group": "F-43m", "property": "a calculation that gave no result", "of": {"calculation": "magnetocrystalline anisotropy", "settings": {"functional": "r2SCAN", "self-consistent": false}}, "method": {"name": "magnetocrystalline anisotropy, for the crystal as relaxed in r²SCAN", "program": "dft"}, "notes": ["The remaining notes are on the crystal's structure and ground state.", "r²SCAN can give a metal moments that are too large, or that the real one lacks, and can choose the wrong order."], "caution": "The crystal's structure or ground state is in some doubt; see the notes after the results.", "structure": {"cell": {"a": 6.72}, "sites": [["W", "4a", 0, 0, 0], ["Mn", "16e", 0.6242, 0.6242, 0.6242], ["Ir", "4c", 0.25, 0.25, 0.25]], "relaxed_in": "r²SCAN", "starting_structure": "a calculated one from the Alexandria database"}, "ground_state": {"method": "r²SCAN", "program": "dft", "energy_above_hull_meV_per_atom": 294, "magnetic_order": "antiferromagnetic"}, "notes_on_the_results": {"notes": ["The anisotropy is not settled, since the spins' response to spin–orbit coupling comes out unstable. An unstable response may be the method's fault, or the calculated collinear order may be no minimum.", "The remaining notes are on the crystal's structure and ground state.", "In its magnetic order, a distortion strains the crystal by up to 1.1% and shifts atoms by up to 0.01 Å, which is averaged out in the structure that is given."]}, "run_times": {"this_calculation": ["r²SCAN single point with force-theorem magnetic anisotropy, stopped by an error, 3 runs (6 atoms, 8×8×8 k-mesh, spin-polarised): 48 to 66 s each on 16 vCPUs (Intel Xeon), summing to 2.8 min."]}}